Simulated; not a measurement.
{"formula": "Sc6ZnGa3", "space_group": "P2_1/m", "property": "altermagnetism and spin splitting", "method": {"name": "r²SCAN", "program": "dft", "known_error": "Its classing of a given order agreed with a second analysis for all 137 antiferromagnets in our tests, so it is as sure as the calculated order and structure."}, "caution": "The crystal's structure or ground state is in some doubt; see the notes after the results.", "values": {"is_altermagnet": false, "largest_spin_moment_within_a_sphere_μB": 0.37}, "structure": {"cell": {"a": 8.348, "b": 4.761, "c": 10.453, "beta": 108.14}, "sites": [["Sc", "2e", 0.0352, 0.25, 0.41], ["Sc", "2e", 0.255, 0.25, 0.9978], ["Sc", "2e", 0.3644, 0.25, 0.3305], ["Sc", "2e", 0.3966, 0.25, 0.621], ["Sc", "2e", 0.6578, 0.25, 0.1896], ["Sc", "2e", 0.8447, 0.25, 0.8262], ["Zn", "2e", 0.5475, 0.25, 0.8935], ["Ga", "2e", 0.1258, 0.25, 0.715], ["Ga", "2e", 0.7199, 0.25, 0.5312], ["Ga", "2e", 0.9705, 0.25, 0.1158]], "relaxed_in": "r²SCAN", "starting_structure": "a calculated one from the Alexandria database"}, "ground_state": {"method": "r²SCAN", "program": "dft", "energy_above_hull_meV_per_atom": 86, "magnetic_order": "antiferromagnetic", "kind_of_order_is_decided_in_this_method": false}, "notes_on_the_results": {"notes": ["In the calculated order, spins are parallel out to 7.45 Å, and opposed in all of the Sc3–Sc4 pairs at 7.50 Å and in none of the Sc1–Sc1 pairs at 7.77 Å. That leaves out the Sc atoms with smaller moments. An element's sites are numbered as they come in the structure. The real crystal's pattern can be another.", "It isn't an altermagnet, since a translation takes one spin's atoms to the other's, which makes the two spins' bands the same at every k-point. None of the orders that were searched is one.", "The remaining notes are on the crystal's structure and ground state.", "The magnetic order is undecided, since the lowest states are too close to rank with confidence. DFT often gives a metal weak moments that the real one lacks, so this one's may not be real."]}}